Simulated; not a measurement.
{"formula": "Zr6CON", "space_group": "P4_2nm", "property": "electric field gradients and quadrupole couplings", "method": {"name": "r²SCAN", "program": "dft", "known_error": "In our tests on 74 crystals, 83 quadrupole couplings of various elements lay typically 10% from the measured ones, and within 25% four times in five, though small ones can be far off."}, "notes": ["The gradients are for atoms at rest. Vzz is the tensor's principal value of largest size. A coupling is the size of eQVzz/h, for the isotope's tabulated quadrupole moment Q (Stone, IAEA, INDC(NDS)-0833, 2021). A site's number counts its element's sites in the structure's order."], "values": {"sites": {"Zr1": {"Vzz_1e21_V_per_m2": 7.31, "asymmetry": 0.73, "isotope": "91Zr", "quadrupole_coupling_size_MHz": 31.1, "highest_NQR_line_MHz": 8.61}, "Zr2": {"Vzz_1e21_V_per_m2": -9.73, "asymmetry": 0.56, "isotope": "91Zr", "quadrupole_coupling_size_MHz": 41.4, "highest_NQR_line_MHz": 11.8}, "Zr3": {"Vzz_1e21_V_per_m2": -9.5, "asymmetry": 0.49, "isotope": "91Zr", "quadrupole_coupling_size_MHz": 40.4, "highest_NQR_line_MHz": 11.6}, "C": {"Vzz_1e21_V_per_m2": 0.58, "asymmetry": 0.53}, "O": {"Vzz_1e21_V_per_m2": 0.41, "asymmetry": 0.36, "isotope": "17O", "quadrupole_coupling_size_MHz": 0.251, "highest_NQR_line_MHz": 0.073}, "N": {"Vzz_1e21_V_per_m2": -0.23, "asymmetry": 0.17, "Vzz_axis": "at right angles to c (towards a neighbouring Zr)", "isotope": "14N", "quadrupole_coupling_size_MHz": 0.113, "highest_NQR_line_MHz": 0.089}}}, "structure": {"cell": {"a": 5.437, "c": 9.981}, "sites": [["Zr", "4c", 0.2022, 0.2022, 0], ["Zr", "4c", 0.205, 0.205, 0.3303], ["Zr", "4c", 0.2059, 0.2059, 0.664], ["C", "2a", 0, 0, 0.8312], ["O", "2a", 0, 0, 0.4986], ["N", "2a", 0, 0, 0.1645]], "relaxed_in": "r²SCAN", "starting_structure": "a calculated one from the Alexandria database"}, "ground_state": {"method": "r²SCAN", "program": "dft", "energy_above_hull_meV_per_atom": 31, "magnetic_order": "none"}, "notes_on_the_results": {"notes": ["By Löwdin's projections, N's p orbital along the axis of Vzz holds 1.40 electrons, and the two across it 1.40 each on average. These counts move charge from anions to cations, so they compare only between sites with like neighbours, and to about 0.03 electron. In our tests an imbalance of under 0.2 electron followed the gradient poorly.", "At Zr1, Zr2, Zr3, C and O, a coarser mesh of k-points may change the gradient by up to a quarter, or by 0.04 × 10²¹ V/m² where it is small."]}, "run_times": {"this_property": ["r²SCAN single point with electric field gradients (18 atoms, 648 k-points): 18 s on 16 vCPUs (AMD EPYC).", "r²SCAN single point with electric field gradients (18 atoms, 294 k-points): 33 s on 4 vCPUs (AMD EPYC).", "r²SCAN single point (18 atoms, 294 k-points): 56 s on 4 vCPUs (AMD EPYC).", "Together these used 11 vCPU-minutes."]}}